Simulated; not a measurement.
{"step": "HN(CH3)2* → CH3NHCH2* + H*", "face": "Co(0001)", "about": "Part of a network of reactions for the thermal atomic layer deposition of Co on itself. The slab was cut from the crystal at rev-vdW-DF2's lattice (a = 2.478, c = 4.003 Å), and is 6.0 Å thick, with its lowest 50% of atoms held. It's a magnet in rev-vdW-DF2, with up to 1.7 μB on an atom, and the learned potentials that proposed its structures take no spin. In rev-vdW-DF2's tests of this slab with Cl, CO and an adatom, a finer k-mesh than the energies' moved an energy of adsorption by up to 0.02 eV (1.2%), a wider cell (where the site was the same) by 0.01 eV (0.7%), and more held layers by 0.02 eV (0.9%), where the percentages are of those energies' mean size. r²SCAN+rVV10 makes the clean slab a stronger magnet than rev-vdW-DF2 does (1.80 μB an atom against 1.67), and can stand apart on it: counted from CH₄ and H₂, it puts a C atom 0.67 eV higher, against at most 0.13 on the pure metals without spin.", "method": "Plane-wave PAW DFT in our DFT code. rev-vdW-DF2 made the structures and vibrations, from starts that learned potentials proposed, and r²SCAN+rVV10, optB88-vdW and RPBE are single points on those structures. optB88-vdW is close kin to rev-vdW-DF2, so their agreement shows little, and RPBE has no dispersion, so it binds large fragments too weakly. A star marks what is adsorbed. Each fragment is alone in its cell on a clean face, where a film that grows is crowded and rough. Energies are electronic, with no zero-point energy unless they say so. The slab is Co64, with its lowest 32 atoms held, in a cell of 0.85 nm² by 22.5 Å, with a dipole correction. Its k-mesh is 2×2 shifted for structures and 3×3 shifted for energies, which are extrapolated from a Gaussian smearing of 0.2 eV. Each energy had a search for lower electronic states. rev-vdW-DF2's also tested for a magnet, and the other methods have spin only where it found one. Wavenumbers are with the slab held still, so by the reduced mass the stretch of a bond to one of its atoms is too low, by up to about half where that atom is much the lighter. Reactants and products are each at their lowest found, and apart, from runs that aren't among those timed here. Free molecules and solids were relaxed in rev-vdW-DF2 too, in cells and meshes of their own, and each method has one cutoff for them and the slab. Atoms count as bonded within 1.22 times the sum of their covalent radii plus 0.1 Å, and hollows of different stacking aren't told apart.", "search": "The learned potential PET-MAD began 18 scans and 40 guesses with the bonds half made, and refined the lowest, which it also tried at 24 other places. Another learned potential climbed from 32 copies of the lowest tops. DFT tried 1 of the lowest paths, and a lower one may exist. Moves between sites and conformers are taken to be faster than the step. One calculator jumped between all these structures, which is the likely cause of any warning on its trajectory's energy.", "known_errors": ["Against 15 barriers of small molecules on Ru, Rh, Ir and NiAl, derived from measurements (three are those of functionals that match molecular beams, one of them RPBE), the mean absolute error was 0.41 eV (46% of the mean size) in rev-vdW-DF2, 0.50 (55%) in r²SCAN+rVV10, 0.35 (39%) in optB88-vdW and 0.16 (18%) in RPBE. On average rev-vdW-DF2 put the 7 from the gas 0.56 eV (77%) too low, the 5 splittings on the surface 0.29 eV (31%) too low and the 3 recombinations 0.28 eV (22%) too high. In rev-vdW-DF2, 29 differences between them of over 0.2 eV (0.87 on average) were 58% off, and 86% had the right sign. So rev-vdW-DF2 missed our pass mark (0.2 eV and 25%, with differences under 50% off and 85% right in sign). RPBE met it. Trends between faces are barely tested. No measured case had a halogen, a precursor or a large ligand, or was on Mo or a silicide.", "A random 162 steps were searched again on PET-MAD alone, about three times as hard and from another seed. In rev-vdW-DF2 its top was over 0.1 eV lower (about 14% of a typical barrier) in 24, and that much higher in 11. Only 10 of the lower ones were converged saddles that lead to the products, and those were at most 0.5 eV lower.", "As a test of the program alone, VASP made r²SCAN+rVV10 single points on the same structures for 1099 steps of smaller fragments without spin. Its barriers differed from our DFT code's by a mean 0.004 eV (0.6% of their mean size), and by at most 0.03."], "outcome": "The top is a saddle that was converged on DFT's forces, with a negative curvature along its mode. DFT relaxations from its two sides gave the structures before and after it. Those could stop at 0.05 eV/Å, so either may be a shelf and no true minimum.", "top_above_the_reactants_eV": {"rev-vdW-DF2": 0.85, "r²SCAN+rVV10": 0.96, "optB88-vdW": 0.96, "RPBE": 1.09, "range": "0.24 eV, 25% of their mean size (0.11 eV without RPBE)"}, "top_above_the_free_molecule_eV": {"rev-vdW-DF2": -0.25, "r²SCAN+rVV10": -0.28, "optB88-vdW": -0.19, "RPBE": 0.87, "range": "1.15 eV, 289% of their mean size (0.09 eV without RPBE)", "signs": "differ, but only by RPBE's"}, "reaction_energy_eV": {"rev-vdW-DF2": -0.05, "r²SCAN+rVV10": -0.04, "optB88-vdW": 0.1, "RPBE": 0.3, "range": "0.35 eV, 286% of their mean size (0.15 eV without RPBE)", "signs": "differ"}, "rates": {"about": "By transition-state theory, at kT/h over the highest in free energy of the top and the two sides, with no tunnelling, diffusion or count of equivalent paths. Where two fragments meet, a constant is per site, and is to be multiplied by both coverages. The adsorbate's atoms vibrate harmonically on a rigid slab, with imaginary modes and those under 50 cm⁻¹ raised to that, which understates the entropy of what is loosely bound.", "°C": [200, 300, 400], "forward": {"rev-vdW-DF2_zero_point_change_to_the_top_eV": -0.17, "rev-vdW-DF2_prefactor_over_the_top_at_300_°C_per_s": "1.9e+12", "log10_rate_constant_per_s": {"rev-vdW-DF2": [5.0, 6.3, 7.3], "r²SCAN+rVV10": [3.8, 5.4, 6.4], "optB88-vdW": [3.9, 5.4, 6.4], "RPBE": [2.5, 4.2, 5.5], "range": [2.5, 2.1, 1.8], "range_without_RPBE": [1.2, 0.9, 0.9]}}, "backward": {"rev-vdW-DF2_zero_point_change_to_the_top_eV": 0.02, "rev-vdW-DF2_prefactor_over_the_top_at_300_°C_per_s": "8.8e+12", "log10_rate_constant_per_s": {"rev-vdW-DF2": [3.2, 4.9, 6.1], "r²SCAN+rVV10": [2.0, 4.0, 5.3], "optB88-vdW": [3.6, 5.3, 6.4], "RPBE": [4.4, 5.9, 7.0], "range": [2.4, 1.9, 1.7], "range_without_RPBE": [1.6, 1.3, 1.1]}}, "from_the_gas": {"about": "Of an ideal gas that is trapped at every collision, and then either leaves or takes this step, on 15 sites a nm².", "collisions_per_site_and_s_at_10_Pa": [12000.0, 11000.0, 10000.0], "log10_chance_per_collision": {"rev-vdW-DF2": [-1.1, -1.6, -1.9], "r²SCAN+rVV10": [-0.8, -1.4, -1.7], "optB88-vdW": [-1.8, -2.2, -2.4], "RPBE": [-13.1, -11.5, -10.3], "range": [12.3, 10.1, 8.6], "range_without_RPBE": [1.0, 0.8, 0.7]}}}, "in_rev-vdW-DF2": {"apart": {"HN(CH3)2*": "N to 1 Co", "CH3NHCH2*": "C to 3 Co; N to 1 Co", "H*": "H to 3 Co"}, "along_the_path": {"before": {"eV_against_the_top_on_the_structures_mesh": -0.83, "parting_C1–H3_Å": 1.1, "bonded": "N to 1 Co"}, "top": {"eV_against_the_top_on_the_structures_mesh": 0.0, "parting_C1–H3_Å": 1.52, "bonded": "C to 1 Co; H to 1 Co; N to 1 Co"}, "after": {"eV_against_the_top_on_the_structures_mesh": -0.79, "parting_C1–H3_Å": 2.67, "bonded": "C to 2 Co; H to 3 Co; N to 1 Co"}}, "at_the_top": {"bonds_to_the_slab_Å": {"C1–Co(s)": [2.13], "H3–Co(s)": [1.57], "N5–Co(s)": [2.07]}, "own_bonds_Å": {"C1–N5": 1.47, "N5–C7": 1.48}, "bader_charge_e": -0.13, "bader_charges_e": {"C1": 0.13, "N5": -0.97, "C7": 0.3}, "work_function_eV": {"clean": 5.21, "with_it": 4.0}, "d_band_centre_of_the_bonded_atoms_when_clean_eV": -1.39, "moment_of_the_cell_μB": {"clean": 106.89, "with_it": 105.92}, "largest_move_of_a_slab_atom_Å": 0.11, "wavenumbers_cm-1": "983i 77 118 127 196 248 312 344 449 553 721 864 936 1023 1045 1105 1155 1215 1387 1393 1411 1434 1440 1693 2914 2915 2973 2995 3025 3309", "structure_Å": "C1 0.00 0.00 2.15; H2 -0.46 -0.56 2.98; H3 -0.56 -1.08 1.24; H4 -0.27 1.06 2.26; N5 1.47 -0.14 2.12; H6 1.71 -1.12 2.32; C7 2.16 0.73 3.09; H8 1.99 1.78 2.82; H9 1.80 0.55 4.12; H10 3.24 0.53 3.04; Co(s) -0.56 0.00 0.10; Co(s) 1.94 0.01 0.11"}}, "notes": ["No barrier was sought between the gas and its adsorbed state."], "run_times": ["a search for a fragment's poses with the learned potential PET-MAD (74 atoms): 418 s on 16 vCPUs (AMD EPYC).", "a search for a step's saddles with the learned potential PET-MAD (74 atoms): 1,111 s on 16 vCPUs (AMD EPYC).", "rev-vdW-DF2 search for a saddle and its ends in our DFT code, with the learned potential PET-MAD choosing the steps (74 atoms): 603 s on 16 vCPUs (AMD EPYC).", "rev-vdW-DF2 relaxation of a slab in our DFT code (64 atoms): 82 s on 16 vCPUs (Intel Xeon).", "rev-vdW-DF2 single point on a slab in our DFT code, with a search for lower electronic states, 3 runs (64 to 74 atoms): 138 to 294 s each on 16 vCPUs (AMD EPYC, Intel Xeon).", "r²SCAN+rVV10 single point on a slab in our DFT code, with a search for lower electronic states, 2 runs (64 to 74 atoms): 241 to 680 s each on 16 vCPUs (AMD EPYC, Intel Xeon).", "optB88-vdW single point on a slab in our DFT code, with a search for lower electronic states, 2 runs (64 to 74 atoms): 277 to 607 s each on 16 vCPUs (Intel Xeon).", "RPBE single point on a slab in our DFT code, with a search for lower electronic states, 2 runs (64 to 74 atoms): 124 to 184 s each on 16 vCPUs (AMD EPYC, Intel Xeon).", "searches for saddles and their ends with a learned potential, and not DFT (74 atoms): 16 s on one shared H100.", "rev-vdW-DF2 force constants of an adsorbate by finite differences in our DFT code, 2 runs (74 atoms): 553 to 2,132 s each on 16 vCPUs (AMD EPYC, Intel Xeon)."]}